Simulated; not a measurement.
{"formula": "LaRhS", "space_group": "P-6m2", "property": "orbital make-up of the electronic states", "method": {"name": "r²SCAN, with Löwdin's projections of the states", "program": "our DFT code", "known_error": "In our tests on 61 crystals, our DFT code and VASP agreed within 0.05 eV on a centre and 1 point on a share nine times in ten, but another choice of orbitals often changes a share by 10 to 60% of itself, and typically moves a centre by 0.1 eV, or by 0.3 for an early metal's d and 0.7 for a metal's p."}, "notes": ["Our DFT code projects the states on free atoms' orbitals, made orthogonal by Löwdin's method, and our own script averages over energy, so counts and shares are approximate.", "A shell's centre is the mean energy of the middle 80% of its filled states, over all its element's atoms, and its marks are the means around their 10% and 90% points. Its count includes its share of the bonds, so a formally empty shell has one too.", "Energies are from the Fermi level, and states are counted down to −12 eV, or −17 for La 5d and S 3p. A shell may have gaps between its marks, so its centre is a mean and needn't be a level. Weight in a distant band can pull a mark far out, and the centre too.", "Densities of states are of both spins, and are converged to about 5%, except beside narrow peaks and in dips. Those at the Fermi level are averaged over about 0.1 eV, so beside a steep edge they take in its tail.", "The rest of the states lies in shells that aren't named, such as most elements' outer s, or in no orbital, as between the atoms. Most metals' empty p shells aren't projected on, so their neighbours' counts and shares take in part of that weight.", "The d shell of La is wide enough to take in part of the neighbours' states, so its weight in the filled states and at the Fermi level can be too high.", "The f shell of La is empty in the free atom, so its count is mixed in from other states, and its weight in the filled states and at the Fermi level depends much on the projection."], "values": {"filled_shells": {"La 5d": {"electrons_per_atom": 2.0, "centre_eV": -3.28, "lower_mark_eV": null, "upper_mark_eV": -0.9}, "La 4f": {"electrons_per_atom": 0.3, "centre_eV": -1.98, "lower_mark_eV": -5.1, "upper_mark_eV": -0.6}, "Rh 4d": {"electrons_per_atom": 8.4, "centre_eV": -2.24, "lower_mark_eV": -4.8, "upper_mark_eV": -1.1}, "S 3p": {"electrons_per_atom": 4.4, "centre_eV": -5.06, "lower_mark_eV": -6.2, "upper_mark_eV": -1.6}}, "states_at_the_fermi_level_per_eV_per_atom": 0.095, "mean_states_per_eV_per_atom_in_ranges_from_the_fermi_level": {"−1.5 to 0 eV": 0.78, "−0.3 to 0 eV": 0.15, "0 to 0.3 eV": 0.17, "0 to 1.5 eV": 0.44}, "shares_at_the_fermi_level_percent": {"La 5d": 33, "Rh 4d": 23, "S 3p": 18, "La 4f": 10, "the rest": 15}, "states_at_the_fermi_level_per_eV_per_atom_of_its_element": {"La 5d": 0.095, "La 4f": 0.029, "Rh 4d": 0.067, "S 3p": 0.052}}, "structure": {"cell": {"a": 4.228, "c": 3.849}, "sites": [["La", "1a", 0, 0, 0], ["Rh", "1d", "1/3", "2/3", 0.5], ["S", "1f", "2/3", "1/3", 0.5]], "relaxed_in": "r²SCAN", "starting_structure": "a calculated one from the Alexandria database"}, "ground_state": {"method": "r²SCAN", "program": "our DFT code", "energy_above_hull_meV_per_atom": 112, "magnetic_order": "none"}, "notes_on_the_results": {"notes": ["Part of La 5d lies far down, among the s bands, which pull its lower mark down to −8.7 eV, so that isn't given as a value.", "Within 1.5 eV of the Fermi level the density of states, per eV and atom and averaged over about 0.1 eV, is highest (2.09) at −1.35 eV. It stays above half of that from −1.58 to −1.07 eV, which reaches beyond those 1.5 eV. Within 1.5 eV of the Fermi level it is lowest (0.041) at the upper end of that range.", "The remaining notes are on the crystal's structure and ground state.", "The crystal's relaxation began in space group P3m1 with 3 atoms in the primitive cell, and ended within 0.03 Å of the higher symmetry of space group P-6m2."]}, "run_times": {"this_property": ["Our DFT code, r²SCAN single point with density of states (3 atoms, 900 k-points, 5,508-point k-mesh for the density of states): 43 s on 4 vCPUs (Intel Xeon)."]}}